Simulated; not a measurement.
{"formula": "Cu2MgGeSe4", "space_group": "I-42m", "property": "second-order optical susceptibility", "method": {"name": "r²SCAN perturbation theory to third order, for the electrons at low frequency with the ions held", "program": "The DFT code, with our own scripts for the figures over directions", "known_error": "The error of these figures isn't known, since our tests against measurement counted no such run."}, "notes": ["The response has local fields but no excitons, and keeps r²SCAN's own gap, which is about 0.5 eV on its k-mesh, though a mesh can miss the band edges.", "Copper's filled 3d levels lie too high in r²SCAN, which often makes the gap far too narrow, so the electrons' response may be several times too large.", "A direction in square brackets is a lattice vector's.", "The remaining notes are on the crystal's structure and ground state.", "r²SCAN puts Cu's and Ag's filled d levels too high, so such a compound's gap is typically 0.6 to 1.1 eV too narrow, and can close."], "caution": "Some of these results are doubtful; see the notes after them.", "structure": {"cell": {"a": 5.72, "c": 11.06}, "sites": [["Cu", "4d", 0, 0.5, 0.25], ["Mg", "2a", 0, 0, 0], ["Ge", "2b", 0, 0, 0.5], ["Se", "8i", 0.2357, 0.2357, 0.3678]], "relaxed_in": "r²SCAN", "starting_structure": "a calculated one, made by putting other elements into a structure from the Materials Project or the Crystallography Open Database and relaxing it with the learned potential PET-OMat"}, "values": {"powder_d_pm_per_V": null, "largest_d_with_pump_and_harmonic_polarised_alike_pm_per_V": null}, "ground_state": {"method": "r²SCAN", "program": "dft", "energy_above_hull_meV_per_atom": 18, "magnetic_order": "none"}, "notes_on_the_results": {"notes": ["This run failed a check, so its figures are only in these notes, as calculated, and aren't given as values. In r²SCAN the least direct gap is only 0.46 eV, under our limit of 0.7 eV, below which a response of third order depends strongly on the gap, and may not be converged.", "d = χ⁽²⁾/2 in pm/V, with x, y and z along a, b and c: d₁₄ = −184, and symmetry gives the rest.", "Kurtz and Perry's root mean square over orientations, as for a powder, is 156 pm/V. With the pump and its harmonic polarised alike, d reaches 213 pm/V, along [221].", "The electrons' refractive index at low frequency is 3.001 for light polarised across c and 3.239 along it. Miller's ratio, the powder's d over the cube of the mean susceptibility of 8.50, is 0.253 pm/V. The run bounds its own numerical error at 0.89 pm/V in an entry of d."]}, "run_times": {"this_property": ["r²SCAN DFPT Raman tensors and χ⁽²⁾ with their ground state (8 atoms, 4×4×4 k-mesh, 7×7×7 k-mesh for the density and further k-points of its own for the field's response): 3.2 min on 16 vCPUs (AMD EPYC)."]}}